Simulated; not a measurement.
{"formula": "Ba2Sb3", "space_group": "P2_1/c", "property": "Bader charges", "method": {"name": "r²SCAN+rVV10, with Bader's analysis of the density", "program": "our DFT code", "known_error": "In our tests on over 100 crystals, our DFT code's and VASP's mean charges of an element differed by 0.01 e in the median, and by about 0.3 e at most, in perchlorates, where our DFT code's match a calculation with all the electrons."}, "notes": ["Sites are numbered by element in the order of the structure's list, and are given only where an element's atoms differ by 0.05 e or more.", "A Bader charge is not an oxidation state: in a salt it's usually smaller, and in an alloy it also counts how the atoms share the space.", "Our own script averages the atoms' charges, and gives any maximum of the density on a bond between two like atoms of a non-metal or metalloid to those atoms.", "The values leave out spin–orbit coupling.", "The remaining notes are on the crystal's structure and ground state.", "Without spin–orbit coupling, a narrow gap in r²SCAN+rVV10 of a compound of Sb, Te, Hg or Tl can be too wide as well as too narrow."], "caution": "The crystal's structure or ground state is in some doubt; see the notes after the results.", "structure": {"cell": {"a": 6.969, "b": 13.516, "c": 15.881, "beta": 90.25}, "sites": [["Ba", "4e", 0.024, 0.2273, 0.2387], ["Ba", "4e", 0.2478, 0.6229, 0.0077], ["Ba", "4e", 0.2514, 0.126, 0.9922], ["Ba", "4e", 0.4731, 0.5246, 0.2446], ["Sb", "4e", 0.0007, 0.0205, 0.6683], ["Sb", "4e", 0.1024, 0.5484, 0.6581], ["Sb", "4e", 0.2416, 0.1162, 0.4197], ["Sb", "4e", 0.2599, 0.6336, 0.4287], ["Sb", "4e", 0.411, 0.7056, 0.6652], ["Sb", "4e", 0.4935, 0.2295, 0.6593]], "relaxed_in": "r²SCAN+rVV10", "starting_structure": "a calculated one from the Materials Project"}, "values": {"mean_charges_e": {"Ba": 1.29, "Sb": -0.86}, "charges_of_unlike_sites_e": {"Sb1": -0.74, "Sb2": -0.73, "Sb3": -1.13, "Sb4": -1.11, "Sb5": -0.68, "Sb6": -0.78}, "mean_basin_volumes_Å3": {"Ba": 29.7, "Sb": 42.6}}, "ground_state": {"method": "r²SCAN+rVV10", "program": "our DFT code", "energy_above_hull_meV_per_atom": 0, "magnetic_order": "none"}, "notes_on_the_results": {"notes": ["The remaining notes are on the crystal's structure and ground state.", "Learned potentials relaxed some other structures of this formula and put them higher, and DFT didn't calculate them, so one may still be lower."]}, "run_times": {"this_property": ["Our DFT code, r²SCAN+rVV10 single point with Bader charges (40 atoms, 36 k-points): 88 s on 16 vCPUs (AMD EPYC)."]}}